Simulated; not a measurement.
{"formula": "Cs6Au2O", "space_group": "P2_1/c", "property": "orbital make-up of the electronic states", "method": {"name": "r²SCAN, with Löwdin's projections of the states", "program": "our DFT code", "known_error": "In our tests on 61 crystals, our DFT code and VASP agreed within 0.05 eV on a centre and 1 point on a share nine times in ten, but another choice of orbitals often changes a share by 10 to 60% of itself, and typically moves a centre by 0.1 eV, or by 0.3 for an early metal's d and 0.7 for a metal's p."}, "notes": ["Our DFT code projects the states on free atoms' orbitals, made orthogonal by Löwdin's method, and our own script averages over energy, so counts and shares are approximate.", "A shell's centre is the mean energy of the middle 80% of its filled states, over all its element's atoms, and its marks are the means around their 10% and 90% points. Its count includes its share of the bonds, so a formally empty shell has one too.", "What a shell has below the lowest energy that is counted, as in the 2s bands of N, O and F, is left out, so its count can be short.", "Energies are from the Fermi level, and states are counted down to −12 eV, or −17 for Cs 5p. A shell may have gaps between its marks, so its centre is a mean and needn't be a level. Weight in a distant band can pull a mark far out, and the centre too.", "Densities of states are of both spins, and are converged to about 5%, except beside narrow peaks and in dips. Those at the Fermi level are averaged over about 0.1 eV, so beside a steep edge they take in its tail.", "The empty d shell of Cs isn't projected on, though those of Ca, Sr and Ba are. So the other atoms' figures take in part of that weight, and can read up to about a fifth higher than they would beside one of those three.", "These states are calculated without spin–orbit coupling, which would split Au 5d and Cs 5p."], "caution": "Some of these results are doubtful; see the notes after them.", "values": {"filled_shells": {"Cs 5p": {"electrons_per_atom": 5.9, "centre_eV": -10.64, "lower_mark_eV": -11.1, "upper_mark_eV": -10.3}, "Au 5d": {"electrons_per_atom": 9.9, "centre_eV": -4.17, "lower_mark_eV": -4.2, "upper_mark_eV": -4.1}, "O 2p": {"electrons_per_atom": 5.4, "centre_eV": -2.08, "lower_mark_eV": -2.4, "upper_mark_eV": -2.0}}, "states_at_the_fermi_level_per_eV_per_atom": 0.61, "mean_states_per_eV_per_atom_in_ranges_from_the_fermi_level": {"−1.5 to 0 eV": 0.15, "−0.3 to 0 eV": 0.48, "0 to 0.3 eV": 0.63, "0 to 1.5 eV": 0.83}, "shares_at_the_fermi_level_percent": {"O 2p": 2, "the rest": 98}, "states_at_the_fermi_level_per_eV_per_atom_of_its_element": {"Au 5d": 0.005, "O 2p": 0.12}}, "structure": {"cell": {"a": 8.317, "b": 9.371, "c": 13.923, "beta": 124.64}, "sites": [["Cs", "4e", 0.1212, 0.0359, 0.2342], ["Cs", "4e", 0.2017, 0.7212, 0.0586], ["Cs", "4e", 0.3384, 0.148, 0.0507], ["Au", "4e", 0.2882, 0.1022, 0.7495], ["O", "2a", 0, 0, 0]], "relaxed_in": "r²SCAN", "starting_structure": "a calculated one from the Alexandria database"}, "ground_state": {"method": "r²SCAN", "program": "our DFT code", "energy_above_hull_meV_per_atom": 29, "magnetic_order": "ferromagnetic", "kind_of_order_is_decided_in_this_method": false}, "notes_on_the_results": {"notes": ["Within 1.5 eV of the Fermi level the density of states, per eV and atom and averaged over about 0.1 eV, is highest (1.14) at +1.20 eV. Unaveraged, it is under 0.002, as in a gap or a very light band, from about −1.97 to −0.57 eV.", "The rest of the states lies in shells that aren't named, such as most elements' outer s, or in no orbital, as between the atoms. At the Fermi level it is so large that the named shells are a poor description. Most metals' empty p shells aren't projected on, so their neighbours' counts and shares take in part of that weight.", "The remaining notes are on the crystal's structure and ground state.", "The magnetic order is undecided, since a rougher run with opposed spins, which are slight within the atomic spheres, ended near or below parallel spins and wasn't followed up. DFT often gives a metal weak moments that the real one lacks, so this one's may not be real."]}, "run_times": {"this_property": ["Our DFT code, r²SCAN single point with density of states, 2 runs (18 atoms, 336-point k-mesh for the density of states, spin-polarised): 5.8 min (60 k-points) and 12 min (210 k-points) on 16 vCPUs (Intel Xeon)."]}}